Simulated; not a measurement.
{"formula": "Zr2O", "space_group": "P312", "property": "electric field gradients and quadrupole couplings", "method": {"name": "r²SCAN", "program": "dft", "known_error": "In our tests on 74 crystals, 83 quadrupole couplings of various elements lay typically 10% from the measured ones, and within 25% four times in five, though small ones can be far off."}, "notes": ["The gradients are for atoms at rest. Vzz is the tensor's principal value of largest size. A coupling is the size of eQVzz/h, for the isotope's tabulated quadrupole moment Q (Stone, IAEA, INDC(NDS)-0833, 2021). A site's number counts its element's sites in the structure's order."], "caution": "Some of these results are doubtful; see the notes after them.", "structure": {"cell": {"a": 5.654, "c": 10.418}, "sites": [["Zr", "6l", 0.0098, 0.3342, 0.8712], ["Zr", "6l", 0.3337, 0.0001, 0.3741], ["O", "1a", 0, 0, 0], ["O", "1b", 0, 0, 0.5], ["O", "1c", "1/3", "2/3", 0], ["O", "1f", "2/3", "1/3", 0.5], ["O", "2h", "1/3", "2/3", 0.2575]], "relaxed_in": "r²SCAN", "starting_structure": "a calculated one from the Materials Project"}, "values": {"sites": {"Zr1": {"Vzz_1e21_V_per_m2": 4.46, "asymmetry": 0.93, "isotope": "91Zr", "quadrupole_coupling_size_MHz": 19.0, "highest_NQR_line_MHz": 5.08}, "Zr2": {"Vzz_1e21_V_per_m2": 3.73, "asymmetry": 0.11, "isotope": "91Zr", "quadrupole_coupling_size_MHz": 15.9, "highest_NQR_line_MHz": 4.75}, "O1": {"Vzz_1e21_V_per_m2": -0.69, "asymmetry": 0.0, "Vzz_axis": "along c", "isotope": "17O", "quadrupole_coupling_size_MHz": 0.426, "highest_NQR_line_MHz": 0.128}, "O2": {"Vzz_1e21_V_per_m2": -1.26, "asymmetry": 0.0, "Vzz_axis": "along c", "isotope": "17O", "quadrupole_coupling_size_MHz": 0.777, "highest_NQR_line_MHz": 0.233}, "O3": {"Vzz_1e21_V_per_m2": -1.38, "asymmetry": 0.0, "Vzz_axis": "along c", "isotope": "17O", "quadrupole_coupling_size_MHz": 0.855, "highest_NQR_line_MHz": 0.257}, "O4": {"Vzz_1e21_V_per_m2": -1.04, "asymmetry": 0.0, "Vzz_axis": "along c", "isotope": "17O", "quadrupole_coupling_size_MHz": 0.643, "highest_NQR_line_MHz": 0.193}, "O5": {"Vzz_1e21_V_per_m2": -1.19, "asymmetry": 0.0, "Vzz_axis": "along c", "isotope": "17O", "quadrupole_coupling_size_MHz": 0.738, "highest_NQR_line_MHz": 0.221}}}, "ground_state": {"method": "r²SCAN", "program": "dft", "energy_above_hull_meV_per_atom": 28, "magnetic_order": "none"}, "notes_on_the_results": {"notes": ["By Löwdin's projections, O2's p orbital along the axis of Vzz holds 1.66 electrons, and the two across it 1.63 each on average; O3's p orbital along the axis of Vzz holds 1.67 electrons, and the two across it 1.64 each on average; O5's p orbital along the axis of Vzz holds 1.66 electrons, and the two across it 1.63 each on average. These counts move charge from anions to cations, so they compare only between sites with like neighbours, and to about 0.03 electron. In our tests an imbalance of under 0.2 electron followed the gradient poorly.", "At Zr1 and Zr2, a coarser mesh of k-points may change the gradient by up to a quarter, or by 0.04 × 10²¹ V/m² where it is small.", "Where the asymmetry is near 1, Vzz's sign and axis say little.", "The remaining notes are on the crystal's structure and ground state.", "The crystal lies 28 meV per atom above another structure of this formula, one from OQMD in space group P-31m."]}, "run_times": {"this_property": ["r²SCAN single point with electric field gradients, 2 runs (18 atoms): 15 s (405 k-points) and 21 s (726 k-points) on 16 vCPUs (AMD EPYC).", "r²SCAN single point (18 atoms, 405 k-points): 23 s on 16 vCPUs (AMD EPYC).", "Together these used 16 vCPU-minutes."]}}